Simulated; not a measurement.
{"material": "amorphous SiO₂/largely crystalline HfO₂ with an oxide layer of 50% C and 50% Ta", "family": "dipole layers between amorphous silica and largely crystalline hafnia", "design": {"dopant": "Ta", "codopant": "C", "share": 50}, "added_cations_1e14_per_cm2": {"C": 3.63, "Ta": 3.63}, "method": "Learned potentials made this structure. NEP89 quenched the two films, and PET-MAD relaxed them, and then, with every mass set to 25 u, melted the middle of the stack at 5000 K, held it at 3200 K for 4.5 ps, cooled it to 1400 K in 9 ps and then to 100 K, and relaxed it. r²SCAN at 500 eV (PAW, Γ point, dipole correction) then relaxed it for up to 12 steps, towards 0.12 eV/Å. Atoms tagged 0 stayed where the potentials put them, and those tagged 2 moved as one body. The undoped stacks' and crystalline oxides' values were calculated beforehand in the DFT code, with the same PAW files. A threshold shift is the vacuum step of a blank, which is the same stack with a layer of HfO₂, less this stack's. In trials with C alone, no chain of bonds joined the silica to the hafnia in 12 of 16 cells. The shift of such a cell is that of two separate faces with the oxide between them, and not of a bonded gate stack. About half of the carbon was free CO₂.", "check_against_measurements": "This method missed its check: for six elements, differences between mean shifts were 0.32 V off, where 0.25 was allowed and predicting no change gives 0.44. That supports a large change's direction, and not its size. The other quantities are unchecked.", "limits": "There is no silicon channel, gate metal or fixed charge, and the layer was put at the interface by hand. The potentials have no explicit long-range electrostatics. PET-MAD's energies favour large dipoles more than r²SCAN's do, so it probably exaggerates differences between layers. The slab's free faces can set its gap. The melt's height is fixed by an assumed volume for each oxide, which the added thickness mostly repeats.", "note": "This is one small glass. Its step scatters from glass to glass by 0.6 to 1.2 V, depending on the layer, so only the mean of many is a prediction. A state's shares are as the DFT code divides it among the atoms, and another division would give other shares.", "zero_of_the_shifts": "The blank only adds HfO₂ to HfO₂, which should shift nothing, yet its vacuum step lies 0.26 ± 0.05 V from that of the stack with no layer, for an unknown cause. So the zero of these shifts is unsure by about that much, and those from the blank were mostly more negative than the measured ones.", "threshold_shift_of_all_cells_V": {"mean": -0.28, "standard_error": 0.088, "cells": 122, "mean_from_the_stack_with_no_layer": -0.017}, "r2SCAN": {"vacuum_step_hafnia_less_silica_eV": -0.215, "slab_gap_eV": 3.296, "highest_filled_state_shares": {"Si": 0.0, "O": 0.94, "Hf": 0.05, "C": 0.0, "Ta": 0.0}, "lowest_empty_state_shares": {"Si": 0.03, "O": 0.37, "Hf": 0.02, "C": 0.05, "Ta": 0.55}, "threshold_shift_V": -1.563, "largest_force_left_eV_per_angstrom": 0.532, "dopants": {"C": {"effective_coordination_number": 2.22, "oxygen_bond_angstrom": 1.187, "share_of_its_oxygens_on_Si": 0.11, "share_of_its_oxygens_on_Hf": 0.22}, "Ta": {"effective_coordination_number": 5.01, "oxygen_bond_angstrom": 1.956, "share_of_its_oxygens_on_Si": 0.26, "share_of_its_oxygens_on_Hf": 0.74}}, "Si_O_Si_bridges": 45, "oxygens_on_one_Si": 6, "O_O_bonds": 0}, "structure_from_the_learned_potentials": {"cell_angstrom": [10.5, 10.5, 30.0], "elements": "Si O O Si O O O O O O O O O O Si O O O O Si O Si O Si O O O Si O O Si O Si Si O O O O O Si O O Si Si Si Si Si O O O O O O Si Si O O O Si Si Si Si O O O O O O Si Si O O O O O Hf O O Hf Hf O O O Hf Hf O Hf O Hf O O Hf O O O O O O O O O O Hf Hf O Hf O Hf Hf Hf O O Hf O O O O O O O O Hf O O O O O O Hf O O Hf O Hf Hf O Hf O Hf Hf Hf O O O O O C O O Ta O O C Ta O O Ta C O O Ta O C O O O O O O O", "tags": "01100000110010110111111101010010011001101110101111100110110000110000011012222112121222122211122222122121112111112111221112112121122211112221212211111111111111111111111111", "positions_angstrom": [[5.218, 5.362, 8.011], [2.013, 6.726, 11.604], [8.725, 3.452, 9.446], [4.324, 3.213, 6.122], [1.137, 1.319, 5.938], [6.629, 0.207, 6.141], [0.399, 10.289, 8.092], [4.559, 6.758, 7.452], [0.68, 4.753, 9.328], [4.539, 2.216, 12.077], [2.836, 3.386, 5.48], [2.194, 7.564, 6.668], [1.02, 8.612, 10.016], [7.838, 1.337, 8.258], [1.478, 3.349, 9.466], [8.89, 6.008, 9.876], [4.456, 1.588, 6.251], [8.962, 8.738, 9.71], [7.227, 7.291, 11.231], [0.357, 2.986, 12.437], [5.588, 5.668, 9.574], [4.708, 9.599, 9.389], [4.858, 10.476, 10.783], [8.615, 0.785, 12.318], [0.028, 6.51, 5.52], [1.958, 2.715, 12.76], [10.154, 7.907, 7.673], [0.949, 7.942, 11.483], [5.563, 3.87, 5.246], [4.366, 4.037, 7.545], [3.253, 3.188, 11.862], [4.326, 9.26, 6.3], [7.028, 4.199, 5.948], [9.558, 4.806, 9.088], [9.914, 7.427, 11.728], [3.38, 8.829, 8.664], [7.637, 2.713, 6.156], [5.712, 8.343, 9.535], [6.943, 0.871, 12.462], [1.472, 2.885, 6.217], [2.331, 5.911, 15.308], [9.135, 9.943, 13.129], [5.812, 7.029, 10.465], [0.607, 7.782, 6.35], [3.422, 6.308, 12.296], [0.201, 0.11, 6.471], [8.716, 7.401, 10.629], [5.572, 7.29, 18.95], [10.491, 4.349, 13.394], [9.637, 1.972, 12.887], [0.079, 9.746, 21.202], [1.792, 2.91, 7.808], [9.182, 0.542, 6.16], [9.963, 5.316, 14.644], [7.988, 2.019, 9.688], [9.522, 5.233, 7.569], [6.478, 2.169, 10.293], [2.906, 3.272, 10.245], [10.381, 8.952, 8.905], [7.81, 1.194, 6.656], [5.103, 0.162, 6.692], [3.623, 8.076, 7.239], [0.475, 2.822, 10.771], [8.781, 0.992, 10.694], [5.194, 0.178, 8.3], [0.514, 9.245, 5.636], [6.644, 5.122, 7.243], [0.252, 3.848, 5.744], [9.777, 5.136, 5.982], [5.698, 1.269, 11.412], [3.61, 4.711, 12.334], [8.309, 4.967, 5.26], [9.492, 4.757, 18.834], [5.438, 8.433, 22.929], [5.439, 5.714, 22.745], [1.941, 6.969, 24.326], [1.94, 5.715, 22.745], [0.159, 9.709, 15.727], [0.212, 3.079, 19.539], [5.436, 1.713, 24.318], [7.172, 9.695, 21.096], [3.686, 0.42, 24.683], [1.928, 8.662, 19.728], [7.187, 9.551, 23.215], [0.188, 4.306, 23.232], [1.935, 3.188, 22.936], [7.314, 8.487, 19.425], [7.184, 2.86, 24.752], [8.934, 1.713, 24.32], [8.937, 3.192, 22.939], [7.462, 3.865, 17.52], [1.667, 0.367, 20.553], [0.112, 1.737, 21.043], [7.186, 8.115, 24.748], [1.931, 0.465, 22.731], [8.941, 5.72, 22.751], [8.934, 0.466, 22.732], [1.939, 8.435, 22.928], [7.236, 1.674, 20.844], [0.185, 2.86, 24.754], [5.436, 0.462, 22.73], [0.627, 0.453, 18.81], [3.687, 4.303, 23.225], [1.881, 6.92, 20.82], [7.335, 4.487, 20.95], [1.003, 9.347, 17.662], [3.689, 8.117, 24.747], [1.747, 5.674, 17.341], [5.546, 0.58, 20.596], [7.062, 3.142, 19.462], [3.905, 7.391, 20.862], [8.9, 2.206, 19.141], [5.438, 6.967, 24.327], [1.932, 8.088, 14.997], [2.35, 2.277, 20.07], [3.698, 10.179, 20.863], [7.184, 0.419, 24.687], [3.691, 5.672, 24.7], [10.339, 7.07, 20.698], [5.154, 2.272, 19.45], [8.746, 9.688, 18.961], [3.688, 9.552, 23.211], [5.499, 4.818, 19.092], [6.009, 8.778, 14.64], [7.188, 5.672, 24.705], [1.548, 3.765, 18.164], [8.938, 8.438, 22.937], [10.431, 4.462, 21.06], [9.038, 0.533, 20.504], [5.438, 3.187, 22.933], [0.196, 5.673, 24.708], [1.934, 1.713, 24.319], [2.36, 5.701, 19.39], [3.453, 3.694, 19.293], [5.426, 6.055, 20.748], [7.362, 6.992, 20.882], [0.189, 9.554, 23.213], [0.183, 0.418, 24.688], [8.94, 6.97, 24.333], [3.883, 8.695, 18.989], [7.187, 4.306, 23.23], [5.655, 9.789, 19.03], [3.685, 2.861, 24.748], [0.192, 8.116, 24.747], [4.659, 7.027, 11.581], [9.676, 2.233, 16.147], [7.097, 8.634, 14.969], [3.628, 7.164, 17.439], [8.289, 6.751, 18.555], [9.01, 5.838, 20.461], [10.188, 6.919, 14.281], [3.803, 4.549, 17.279], [6.784, 4.075, 13.388], [10.414, 8.803, 14.157], [3.456, 7.02, 13.775], [10.451, 5.121, 16.246], [5.066, 5.944, 17.542], [8.708, 1.607, 16.027], [2.91, 9.744, 17.626], [3.958, 4.528, 21.102], [8.426, 5.346, 17.105], [8.41, 5.184, 15.101], [2.519, 7.022, 14.728], [6.626, 6.212, 16.574], [8.203, 8.473, 15.315], [1.154, 9.002, 12.703], [0.768, 7.356, 17.659], [6.398, 3.378, 14.226], [7.152, 4.743, 12.509], [7.744, 0.978, 15.888]]}, "structure_after_r2SCAN": {"cell_angstrom": [10.5, 10.5, 30.0], "elements": "Si O O Si O O O O O O O O O O Si O O O O Si O Si O Si O O O Si O O Si O Si Si O O O O O Si O O Si Si Si Si Si O O O O O O Si Si O O O Si Si Si Si O O O O O O Si Si O O O O O Hf O O Hf Hf O O O Hf Hf O Hf O Hf O O Hf O O O O O O O O O O Hf Hf O Hf O Hf Hf Hf O O Hf O O O O O O O O Hf O O O O O O Hf O O Hf O Hf Hf O Hf O Hf Hf Hf O O O O O C O O Ta O O C Ta O O Ta C O O Ta O C O O O O O O O", "tags": "01100000110010110111111101010010011001101110101111100110110000110000011012222112121222122211122222122121112111112111221112112121122211112221212211111111111111111111111111", "positions_angstrom": [[5.218, 5.362, 8.011], [2.029, 6.653, 11.447], [8.679, 3.451, 9.479], [4.324, 3.213, 6.122], [1.137, 1.319, 5.938], [6.629, 0.207, 6.141], [0.399, 10.289, 8.092], [4.559, 6.758, 7.452], [0.627, 4.67, 9.403], [4.518, 2.186, 12.029], [2.836, 3.386, 5.48], [2.194, 7.564, 6.668], [1.026, 8.613, 9.992], [7.838, 1.337, 8.258], [1.468, 3.274, 9.419], [8.831, 6.01, 9.803], [4.456, 1.588, 6.251], [8.951, 8.74, 9.689], [7.22, 7.269, 11.23], [0.364, 2.718, 12.19], [5.58, 5.656, 9.566], [4.715, 9.584, 9.38], [4.847, 10.443, 10.773], [8.556, 0.656, 12.205], [0.028, 6.51, 5.52], [1.945, 2.544, 12.602], [10.154, 7.907, 7.673], [0.968, 7.864, 11.416], [5.563, 3.87, 5.246], [4.366, 4.037, 7.545], [3.233, 3.135, 11.792], [4.326, 9.26, 6.3], [7.028, 4.199, 5.948], [9.527, 4.779, 9.089], [9.914, 7.356, 11.638], [3.38, 8.829, 8.664], [7.637, 2.713, 6.156], [5.713, 8.322, 9.529], [6.91, 0.871, 12.427], [1.472, 2.885, 6.217], [2.083, 5.559, 14.822], [8.944, 9.723, 12.858], [5.803, 7.008, 10.465], [0.607, 7.782, 6.35], [3.392, 6.245, 12.23], [0.201, 0.11, 6.471], [8.685, 7.388, 10.574], [5.467, 6.515, 18.389], [10.428, 4.159, 12.874], [9.715, 1.698, 12.75], [-0.01, 8.965, 20.584], [1.792, 2.91, 7.808], [9.182, 0.542, 6.16], [9.852, 4.932, 14.209], [7.935, 2.019, 9.676], [9.522, 5.233, 7.569], [6.422, 2.16, 10.252], [2.9, 3.283, 10.184], [10.381, 8.952, 8.905], [7.81, 1.194, 6.656], [5.103, 0.162, 6.692], [3.623, 8.076, 7.239], [0.505, 2.494, 10.541], [8.694, 0.92, 10.602], [5.194, 0.178, 8.3], [0.514, 9.245, 5.636], [6.644, 5.122, 7.243], [0.252, 3.848, 5.744], [9.777, 5.136, 5.982], [5.673, 1.25, 11.381], [3.566, 4.652, 12.281], [8.309, 4.967, 5.26], [9.345, 3.966, 18.262], [5.344, 7.629, 22.307], [5.345, 4.91, 22.123], [1.847, 6.164, 23.705], [1.846, 4.911, 22.123], [-0.22, 9.201, 15.482], [0.107, 2.288, 18.927], [5.342, 0.909, 23.696], [7.082, 8.926, 20.489], [3.592, -0.384, 24.061], [1.833, 7.878, 19.166], [7.093, 8.747, 22.593], [0.094, 3.502, 22.61], [1.841, 2.384, 22.314], [7.213, 7.725, 18.841], [7.091, 2.056, 24.13], [8.841, 0.909, 23.699], [8.844, 2.387, 22.318], [7.347, 3.125, 16.872], [1.587, -0.405, 19.949], [0.028, 0.965, 20.44], [7.093, 7.311, 24.127], [1.837, -0.34, 22.11], [8.848, 4.915, 22.129], [8.841, -0.338, 22.11], [1.846, 7.631, 22.306], [7.153, 0.906, 20.212], [0.092, 2.056, 24.132], [5.342, -0.342, 22.109], [0.505, -0.332, 18.241], [3.594, 3.499, 22.603], [1.776, 6.126, 20.247], [7.216, 3.702, 20.329], [0.981, 8.528, 17.164], [3.596, 7.312, 24.126], [1.635, 4.917, 16.826], [5.467, -0.176, 19.986], [6.978, 2.367, 18.834], [3.796, 6.585, 20.296], [8.807, 1.415, 18.513], [5.345, 6.163, 23.706], [1.798, 7.785, 15.025], [2.265, 1.491, 19.441], [3.63, 9.381, 20.258], [7.091, -0.386, 24.066], [3.597, 4.867, 24.078], [10.237, 6.301, 20.138], [5.071, 1.499, 18.824], [8.644, 8.896, 18.359], [3.595, 8.747, 22.589], [5.387, 4.046, 18.458], [5.752, 8.79, 14.149], [7.095, 4.868, 24.083], [1.427, 2.985, 17.549], [8.845, 7.634, 22.315], [10.345, 3.68, 20.446], [8.965, -0.261, 19.885], [5.344, 2.383, 22.311], [0.102, 4.868, 24.086], [1.841, 0.909, 23.698], [2.264, 4.891, 18.831], [3.358, 2.905, 18.668], [5.337, 5.255, 20.145], [7.254, 6.214, 20.312], [0.096, 8.749, 22.591], [0.089, -0.386, 24.066], [8.847, 6.166, 23.711], [3.816, 7.944, 18.486], [7.094, 3.501, 22.608], [5.589, 9.03, 18.432], [3.592, 2.057, 24.127], [0.099, 7.312, 24.125], [4.653, 6.986, 11.576], [9.608, 1.524, 15.734], [6.809, 8.419, 14.383], [3.506, 6.443, 16.908], [8.205, 5.993, 18.024], [8.912, 5.075, 19.897], [10.071, 6.555, 14.042], [3.65, 3.848, 16.653], [6.218, 4.091, 13.277], [10.092, 8.452, 13.874], [3.352, 6.967, 13.697], [10.318, 4.454, 15.729], [4.947, 5.218, 16.948], [8.647, 0.887, 15.837], [2.866, 9.068, 17.195], [3.878, 3.711, 20.48], [8.306, 4.641, 16.578], [8.298, 4.691, 14.554], [2.361, 6.771, 14.584], [6.536, 5.57, 16.062], [7.872, 8.012, 14.639], [1.087, 8.825, 12.71], [0.629, 6.556, 17.221], [5.702, 3.642, 14.208], [6.669, 4.517, 12.294], [7.669, 0.26, 15.883]]}, "run_times": ["melt and quench of 2 cells with the learned potential PET-MAD, 64 runs (170 atoms): 2,721 to 7,234 s each on 4 vCPUs (AMD EPYC, Intel Xeon).", "r²SCAN relaxation, 125 runs (170 atoms): 143 to 1,451 s each on 16 vCPUs (AMD EPYC, Intel Xeon).", "HSE06 single point, 4 runs (170 atoms): 526 to 774 s each on 16 vCPUs (AMD EPYC, Intel Xeon)."]}